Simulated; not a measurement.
{"formula": "Fe4CoAl", "space_group": "P4/mmm", "property": "Bader charges", "method": {"name": "r²SCAN, with Bader's analysis of the density", "program": "our DFT code", "known_error": "In our tests on over 100 crystals, our DFT code's and VASP's mean charges of an element differed by 0.01 e in the median, and by about 0.3 e at most, in perchlorates, where our DFT code's match a calculation with all the electrons."}, "notes": ["Sites are numbered by element in the order of the structure's list, and are given only where an element's atoms differ by 0.05 e or more.", "A Bader charge is not an oxidation state: in a salt it's usually smaller, and in an alloy it also counts how the atoms share the space.", "Our own script averages the atoms' charges, and gives any maximum of the density on a bond between two like atoms of a non-metal or metalloid to those atoms.", "Electrons between the atoms, as in an electride, count as an atom's unless the density has a maximum there.", "The remaining notes are on the crystal's structure and ground state.", "r²SCAN puts the magnetic metals Cr, Fe and Co too low in energy beside many of their compounds, so one that has been made can seem unstable, most of all where that element is among its competing phases.", "r²SCAN can give a metal moments that are too large, or that the real one lacks, and can choose the wrong order."], "structure": {"cell": {"a": 2.947, "c": 8.205}, "sites": [["Fe", "2g", 0, 0, 0.329], ["Fe", "2h", 0.5, 0.5, 0.1655], ["Co", "1a", 0, 0, 0], ["Al", "1d", 0.5, 0.5, 0.5]], "relaxed_in": "r²SCAN", "starting_structure": "a calculated one from the Alexandria database"}, "values": {"mean_charges_e": {"Fe": -0.32, "Co": -0.23, "Al": 1.5}, "charges_of_unlike_sites_e": {"Fe1": -0.74, "Fe2": 0.1}, "mean_basin_volumes_Å3": {"Fe": 13.0, "Co": 12.2, "Al": 7.1}}, "ground_state": {"method": "r²SCAN", "program": "our DFT code", "energy_above_hull_meV_per_atom": 74, "magnetic_order": "ferromagnetic"}, "run_times": {"this_property": ["Our DFT code, r²SCAN single point with Bader charges (6 atoms, 1,152 k-points, spin-polarised): 60 s on 4 vCPUs (AMD EPYC)."]}}